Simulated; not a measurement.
{"formula": "Sc4Zr2N3S3", "space_group": "C2/c", "property": "plasma frequency and Fermi velocity", "method": {"name": "r²SCAN", "program": "The DFT code and BoltzTraP2 26.3.1", "known_error": "In our tests on 28 metals, its plasma frequencies missed the measured ones by 13% in the median and were mostly too high, most of all in the magnets Fe and FeSn, at 1.7 and 2.6 times the measured."}, "notes": ["BoltzTraP2 interpolated the bands from 448 irreducible k-points. The sums over the Fermi surface are at 300 K, without spin–orbit coupling. The plasma frequency is Drude's, unscreened. All electrons are taken to have one mean free path λ, which isn't calculated. Correlations that make electrons heavier are left out."], "values": {"plasma_frequency_eV": 2.84, "rms_fermi_velocity_1e5_m_per_s": 4.09, "resistivity_times_mean_free_path_1e-16_ohm_m2": 26.1, "lowest_plasma_frequency_eV": 1.16, "highest_plasma_frequency_eV": 3.43, "resistivity_times_mean_free_path_along_best_axis_1e-16_ohm_m2": 18.4, "resistivity_times_mean_free_path_along_worst_axis_1e-16_ohm_m2": 123}, "structure": {"cell": {"a": 10.094, "b": 5.839, "c": 12.3, "beta": 105.86}, "sites": [["Sc", "8f", 0.1166, 0.0806, 0.1003], ["Sc", "8f", 0.2153, 0.0848, 0.3997], ["Zr", "8f", 0.0509, 0.4164, 0.902], ["N", "4c", 0.25, 0.25, 0], ["N", "8f", 0.0849, 0.2449, 0.4999], ["S", "4e", 0, 0.9179, 0.25], ["S", "8f", 0.1675, 0.4155, 0.2497]], "relaxed_in": "r²SCAN", "starting_structure": "a calculated one from the Open Quantum Materials Database"}, "ground_state": {"method": "r²SCAN", "program": "dft", "energy_above_hull_meV_per_atom": 47, "magnetic_order": "none"}, "notes_on_the_results": {"notes": ["The plasma frequency is 3.43 eV along a, 3.35 along b and 1.16 normal to the ab plane, with a root mean square of 2.84. On their own k-mesh, these sums have 0.27 states per eV and atom at the Fermi level.", "The resistivity times λ is 18.4 × 10⁻¹⁶ Ω m² along a, 19.1 along b and 123 normal to the ab plane, with a harmonic mean of 26.1."]}, "run_times": {"this_property": ["r²SCAN single point with band energies, 5 runs (24 atoms, 144 k-points): from 22 s (bands at 72 k-points) to 64 s (bands at 320 k-points) on 16 vCPUs, summing to 4.1 min.", "BoltzTraP2, band interpolation and Boltzmann transport, 3 runs (24 atoms): from 3 s (7 bands, 72 irreducible k-points) to 5 s (8 bands, 168 irreducible k-points) on 4 vCPUs, summing to 12 s.", "Together these used 66 vCPU-minutes."]}}